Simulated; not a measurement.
{"formula": "MgHgSn2P4", "space_group": "I-4", "property": "Raman spectrum", "method": {"name": "harmonic modes at Γ, from force constants by displacements in r²SCAN+rVV10, and Born charges and Raman tensors by perturbation theory in r²SCAN, with Placzek's formula for a powder's areas at 532 nm and 300 K, off resonance", "program": "The DFT code, with our own scripts for the modes, their symmetries and their areas", "known_error": "In our tests on 40 insulators, half of 110 measured Raman lines were met within 1.4%, and nine in ten within 7%; the line of largest area was the one that is measured strongest in 8 of 10 crystals (whose spectra we took from memory), and no efficiency was set against a measured one."}, "notes": ["Strongest means of largest area. Widths aren't calculated, and a narrow line may stand taller.", "Only a few kinds of bond are examined in naming a mode's motion, so it may also stretch others.", "Stability away from Γ wasn't calculated.", "The values leave out spin–orbit coupling.", "The remaining notes are on the crystal's structure and ground state.", "Without spin–orbit coupling, a narrow gap in r²SCAN+rVV10 of a compound of Sb, Te, Hg or Tl can be too wide as well as too narrow."], "caution": "Some of these results are doubtful; see the notes after them.", "structure": {"cell": {"a": 5.889, "c": 11.505}, "sites": [["Mg", "2a", 0, 0, 0], ["Hg", "2c", 0, 0.5, 0.25], ["Sn", "2b", 0, 0, 0.5], ["Sn", "2d", 0, 0.5, 0.75], ["P", "8g", 0.2457, 0.2527, 0.6237]], "relaxed_in": "r²SCAN+rVV10", "starting_structure": "a calculated one from the Open Quantum Materials Database"}, "values": {"lines_allowed_by_symmetry": 15, "strongest_line_cm-1": 298, "strongest_line_percent_of_area": 33, "strongest_line_efficiency_1e-9_per_cm_per_sr": 3800, "total_efficiency_1e-9_per_cm_per_sr": 12000, "lines": [{"frequency_cm-1": 51, "symmetry": "E", "area_percent_of_strongest": 17, "kinetic_energy_and_motion": "Hg 50%, Sn 27%, P 16%"}, {"frequency_cm-1": 53, "symmetry": "B", "area_percent_of_strongest": 13, "kinetic_energy_and_motion": "Hg 56%, Sn 35%"}, {"frequency_cm-1": 101, "symmetry": "E", "area_percent_of_strongest": 28, "kinetic_energy_and_motion": "Sn 72%, P 16%"}, {"frequency_cm-1": 115, "symmetry": "B", "area_percent_of_strongest": 8, "kinetic_energy_and_motion": "Sn 56%, Mg 24%, P 20%"}, {"frequency_cm-1": 187, "symmetry": "E", "area_percent_of_strongest": 37, "kinetic_energy_and_motion": "P 34%, Mg 33%, Sn 26%"}, {"frequency_cm-1": 196, "symmetry": "B", "area_percent_of_strongest": 2, "kinetic_energy_and_motion": "Sn 42%, P 29%, Mg 22%"}, {"frequency_cm-1": 283, "symmetry": "A", "area_percent_of_strongest": 32, "kinetic_energy_and_motion": "P 100%"}, {"frequency_cm-1": 288, "symmetry": "E", "area_percent_of_strongest": 8, "kinetic_energy_and_motion": "P 74%, Sn 17%; stretches Sn–P"}, {"frequency_cm-1": 298, "symmetry": "B", "area_percent_of_strongest": 4, "kinetic_energy_and_motion": "P 70%, Mg 16%; stretches Sn–P"}, {"frequency_cm-1": 298, "symmetry": "A", "area_percent_of_strongest": 100, "kinetic_energy_and_motion": "P 100%; stretches Sn–P"}, {"frequency_cm-1": 327, "symmetry": "A", "area_percent_of_strongest": 2, "kinetic_energy_and_motion": "P 100%; stretches Sn–P"}, {"frequency_cm-1": 335, "symmetry": "E", "area_percent_of_strongest": 34, "kinetic_energy_and_motion": "P 84%; stretches Sn–P"}, {"frequency_cm-1": 348, "symmetry": "B", "area_percent_of_strongest": 12, "kinetic_energy_and_motion": "P 87%; stretches Sn–P"}, {"frequency_cm-1": 355, "symmetry": "E", "area_percent_of_strongest": 6, "kinetic_energy_and_motion": "P 55%, Mg 42%; stretches Mg–P"}, {"frequency_cm-1": 371, "symmetry": "B", "area_percent_of_strongest": 3, "kinetic_energy_and_motion": "P 65%, Mg 34%; stretches Mg–P"}], "optical_modes_by_where_symmetry_allows_them": {"Raman": "3A", "Raman and infrared": "6B + 6E"}, "mean_electronic_permittivity": 10.48}, "ground_state": {"method": "r²SCAN+rVV10", "program": "dft", "energy_above_hull_meV_per_atom": 43, "magnetic_order": "none"}, "notes_on_the_results": {"notes": ["In the vibration at 298 cm⁻¹, with the largest move of an atom taken as 0.1 Å, the first-order changes of length include +0.05 to +0.06 Å for Sn–P (2.51 to 2.52 Å long), −0.07 Å for Mg–P (2.53 Å long) and −0.04 Å for Hg–P (2.56 Å long).", "For the three strongest lines, the sites with at least 15% of the kinetic energy are: P (100%) in the A line at 298 cm⁻¹; P (34%), Mg (33%) and Sn1 (20%) in the E line at 187 cm⁻¹; P (84%) in the E line at 335 cm⁻¹. An element's sites are numbered in the structure's order.", "With a least direct gap of only 0.98 eV in r²SCAN+rVV10, the Raman strengths are rough, and in our test a gap of 1.2 eV gave ZnO the wrong strongest line. They grow fast as a gap narrows, so any error in the gap shows in them, and a laser of 2.33 eV that is near the real gap, or above it, gives other strengths, by resonance.", "Polar modes are given at their transverse frequencies, with only the Raman area that is scattered within about 15 cm⁻¹ of those. Their longitudinal and oblique waves scatter at other frequencies, up to 380 cm⁻¹, and are left out of the lines, the total and the shares."]}, "run_times": {"this_property": ["r²SCAN+rVV10 finite-difference Γ-point phonons with their ground state (8 atoms, 128 k-points): 4.2 min on 16 vCPUs (Intel Xeon).", "r²SCAN DFPT permittivity and Born charges with their ground state (8 atoms, 128 k-points, 9×9×9 k-mesh for the density and further k-points of its own for the field's response): 1.8 min on 16 vCPUs (Intel Xeon).", "r²SCAN DFPT Raman tensors and χ⁽²⁾ with their ground state (8 atoms, 4×4×4 k-mesh, 11×11×11 k-mesh for the density and further k-points of its own for the field's response): 8.7 min on 16 vCPUs (AMD EPYC).", "Together these used 3.9 vCPU-hours."]}}